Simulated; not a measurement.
{"formula": "Ba4Sb2O", "space_group": "I4mm", "property": "second-order optical susceptibility", "method": {"name": "r²SCAN perturbation theory to third order, for the electrons at low frequency with the ions held, on the structure from r²SCAN+rVV10", "program": "The DFT code, with our own scripts for the figures over directions", "known_error": "In our tests on CdTe, ZnGeP₂, GaAs and ZnO, whose gaps in r²SCAN are under 1.5 eV, the largest entries were 1.2, 1.2, 1.35 and 3.2 times those measured with infrared light (ZnO's by Zu et al., arXiv:2304.14532), and a smaller entry was far rougher."}, "notes": ["The response has local fields but no excitons, and keeps r²SCAN's own gap, which is about 1.0 eV on its k-mesh, though a mesh can miss the band edges.", "d is half of χ⁽²⁾, in Voigt's notation with x, y and z along a, b and c. Symmetry, and Kleinman's at low frequency, gives the entries that aren't listed, and all change sign in the inverted crystal.", "A powder's d is Kurtz and Perry's root mean square over orientations, which ignores phase matching. The largest d is a size, without its sign.", "The values leave out spin–orbit coupling.", "The remaining notes are on the crystal's structure and ground state.", "Without spin–orbit coupling, a narrow gap in r²SCAN+rVV10 of a compound of Sb, Te, Hg or Tl can be too wide as well as too narrow.", "With spin–orbit coupling a gap in r²SCAN+rVV10 is usually too narrow, so it needn't be nearer the real one than the gap without."], "values": {"powder_d_pm_per_V": 19.7, "largest_d_with_pump_and_harmonic_polarised_alike_pm_per_V": 39.9, "light_polarised_for_that_d": "along c", "d_pm_per_V": {"d33": 39.9, "d31": -16.5}, "refractive_indices_for_light_polarised": {"across c": 2.843, "along c": 2.766}, "miller_ratio_pm_per_V": 0.059}, "structure": {"cell": {"a": 5.221, "c": 18.496}, "sites": [["Ba", "2a", 0, 0, 0], ["Ba", "2a", 0, 0, 0.3454], ["Ba", "4b", 0, 0.5, 0.1652], ["Sb", "2a", 0, 0, 0.5298], ["Sb", "2a", 0, 0, 0.8033], ["O", "2a", 0, 0, 0.1463]], "relaxed_in": "r²SCAN+rVV10", "starting_structure": "a guess, made by putting other elements into another crystal's structure, and relaxing or resizing it with learned potentials"}, "ground_state": {"method": "r²SCAN+rVV10", "program": "dft", "energy_above_hull_meV_per_atom": 0, "magnetic_order": "none"}, "notes_on_the_results": {"notes": ["Miller's ratio is the powder's d over the cube of the mean linear susceptibility. The run bounds its own numerical error at 0.08 pm/V in an entry of d."]}, "run_times": {"this_property": ["r²SCAN DFPT Raman tensors and χ⁽²⁾ with their ground state (7 atoms, 5×5×5 k-mesh, 10×10×10 k-mesh for the density and further k-points of its own for the field's response): 5.3 min on 16 vCPUs (Intel Xeon)."]}}